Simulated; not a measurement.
{"formula": "Sr2AlSiP", "space_group": "P2_1/m", "property": "Seebeck coefficient against doping and temperature", "of": {"carriers": "holes"}, "method": {"name": "Boltzmann equation at a constant relaxation time, on r²SCAN's bands with spin–orbit coupling and without rVV10", "program": "The DFT code and BoltzTraP2 26.3.1", "known_error": "In our tests on 18 doped crystals with gaps under 1 eV in r²SCAN, it missed 76 measured coefficients by 24 μV/K in the median, and nine in ten by under 100. Our checks add no k-points between the lines that a note describes, so a value can occasionally be off by several times what they show, above all where many bands cross near an edge, as in a supercell."}, "notes": ["The undoped values hang on the gap, and the coefficient above all on the assumption that electrons and holes have the same relaxation time. At 300 K they hold only for a perfect crystal, since a real one's defects can outnumber so few carriers.", "Each mass is that of one parabolic band with as many holes and the same conductivity or Seebeck coefficient. Those are of the holes alone, and count the undoped crystal's own among them.", "While one sign of carrier conducts, the coefficient depends on how the relaxation time changes with energy, and not on its length. The second set of values has scattering in proportion to the density of states, which in doped crystals missed measurements by more, nearly always falling short, and sometimes had the wrong sign.", "The highest power factor is sought among the dopings of 10¹⁷ to 10²¹ per cm³ that give the coefficient the carriers' own sign, and leave the Fermi level within 0.5 eV of the gap.", "Doping only moves the Fermi level in the static crystal's bands, which is crude at 10²¹ per cm³. Phonon drag and polarons are left out, and whether the crystal can be so doped or so heated isn't calculated."], "caution": "Some of these results are doubtful; see the notes after them.", "structure": {"cell": {"a": 7.519, "b": 4.224, "c": 9.289, "beta": 107.19}, "sites": [["Sr", "2e", 0.1755, 0.25, 0.401], ["Sr", "2e", 0.2292, 0.25, 0.9617], ["Al", "2e", 0.507, 0.25, 0.7311], ["Si", "2e", 0.6772, 0.25, 0.3025], ["P", "2e", 0.8231, 0.25, 0.8237]], "relaxed_in": "r²SCAN+rVV10", "starting_structure": "a calculated one from the Alexandria database"}, "values": {"net_doping_per_cm3": [1e+18, 1e+19, 1e+20, 1e+21], "seebeck_coefficient_microvolt_per_K": {"300 K": [423, 232, 86, 8], "600 K": [261, 319, 150, 33], "900 K": [77, 200, 192, 63]}, "seebeck_coefficient_with_scattering_by_density_of_states_microvolt_per_K": {"300 K": [368, 180, 42, -40], "600 K": [362, 261, 93, -35], "900 K": [230, 245, 132, -17]}, "seebeck_coefficient_by_axis_microvolt_per_K": {"best conducting": {"300 K": [424, 233, 88, 2], "600 K": [330, 324, 152, 23], "900 K": [146, 240, 193, 50]}, "second": {"300 K": [423, 232, 84, 11], "600 K": [46, 312, 145, 46], "900 K": [-163, 89, 188, 80]}, "third": {"300 K": [412, 220, 62, 142], "600 K": [-20, 258, 120, 181], "900 K": [-46, -43, 192, 198]}}, "conductivity_over_relaxation_time_1e18_per_ohm_m_s": {"300 K": [0.087, 0.86, 7.7, 36], "600 K": [0.16, 0.78, 7.1, 35], "900 K": [0.92, 1.2, 6.1, 31]}, "conductivity_over_relaxation_time_by_axis_1e18_per_ohm_m_s": {"best conducting": {"300 K": [0.21, 2.1, 19, 94], "600 K": [0.37, 1.9, 18, 88], "900 K": [2.1, 2.8, 15, 77]}, "second": {"300 K": [0.033, 0.33, 2.9, 9.8], "600 K": [0.07, 0.29, 2.6, 11], "900 K": [0.46, 0.48, 2.2, 11]}, "third": {"300 K": [0.013, 0.13, 0.98, 4.0], "600 K": [0.037, 0.1, 0.78, 5.3], "900 K": [0.24, 0.24, 0.69, 5.6]}}, "undoped_seebeck_coefficient_microvolt_per_K": {"300 K": 150, "600 K": 88, "900 K": 58}, "undoped_seebeck_coefficient_with_scattering_by_density_of_states_microvolt_per_K": {"300 K": 619, "600 K": 329, "900 K": 225}, "undoped_seebeck_coefficient_by_axis_microvolt_per_K": {"best conducting": {"300 K": 363, "600 K": 199, "900 K": 130}, "second": {"300 K": -480, "600 K": -272, "900 K": -190}, "third": {"300 K": -18, "600 K": -41, "900 K": -49}}, "undoped_conductivity_over_relaxation_time_1e18_per_ohm_m_s": {"300 K": 0.00065, "600 K": 0.13, "900 K": 0.91}, "undoped_conductivity_over_relaxation_time_by_axis_1e18_per_ohm_m_s": {"best conducting": {"300 K": 0.0014, "600 K": 0.28, "900 K": 2.0}, "second": {"300 K": 0.00041, "600 K": 0.073, "900 K": 0.47}, "third": {"300 K": 0.00019, "600 K": 0.035, "900 K": 0.24}}, "undoped_carriers_of_each_sign_per_cm3": {"300 K": 4600000000000000.0, "600 K": 1e+18, "900 K": 8.6e+18}, "fermi_level_below_the_valence_band_top_eV": {"300 K": [-0.06, 0.01, 0.12, 0.43], "600 K": [-0.16, -0.06, 0.09, 0.39], "900 K": [-0.16, -0.12, 0.05, 0.35]}, "conductivity_mass_in_electron_masses": {"300 K": [0.32, 0.33, 0.36, 0.78], "600 K": [0.36, 0.37, 0.4, 0.81], "900 K": [0.43, 0.43, 0.47, 0.9]}, "seebeck_mass_in_electron_masses": {"300 K": [0.58, 0.59, 0.65, null], "600 K": [0.63, 0.63, 0.65, 0.56], "900 K": [0.65, 0.66, 0.67, 0.71]}, "highest_power_factor_over_relaxation_time_1e10_W_per_m_K2_s": {"300 K": 6.0, "600 K": 16, "900 K": 24}, "doping_at_that_power_factor_per_cm3": {"300 K": 5e+19, "600 K": 1e+20, "900 K": 2e+20}, "seebeck_coefficient_at_that_power_factor_microvolt_per_K": {"300 K": 121, "600 K": 144, "900 K": 158}, "gap_of_these_bands_eV": 0.44}, "ground_state": {"method": "r²SCAN+rVV10", "program": "dft", "energy_above_hull_meV_per_atom": 78, "magnetic_order": "none"}, "notes_on_the_results": {"notes": ["The undoped crystal's own electrons and holes change the coefficient by 10 μV/K or more up to 10¹⁸ per cm³ at 600 K and up to 10¹⁹ at 900 K, and the second set's often at heavier doping and lower temperature too. Those values hang on the gap, and on giving electrons and holes the same relaxation time. r²SCAN usually makes a gap too narrow. HSE06 gives these bands a gap of 0.73 eV.", "The bands have a gap of 0.44 eV, against a gap of 0.45 eV without spin–orbit coupling.", "Within 0.3 eV of their top, the valence bands have maxima at Γ (one valley).", "The sums count the calculated bands' states within 1.2 eV of the band edges, with BoltzTraP2's limit on the Fermi function's argument (fd._FD_XMAX) set to 60. For the second set, our script finds the mean squared velocity at each energy in bins of 0.005 meV, on up to eight randomly shifted k-meshes.", "BoltzTraP2 interpolated the bands from 1,565 k-points that symmetry leaves distinct, and misses further points near the edges by about 2 meV. The crystal's lattice planes lie up to 8.9 Å apart, so each k-point near a band edge was put on a line of 12 across the zone, at right angles to those planes. As a check, the sums were repeated with lines of half as many, and with a Fourier series that is smoother from one line to the next, each time with other random shifts. That changes the given tables of Seebeck coefficients and conductivities by 4% or less, with a coefficient's size taken as at least 86 μV/K and at most 500. A Seebeck mass is also null where the coefficient is under 10 μV/K in size.", "The values without an axis are for grains of all orientations side by side. In so low a symmetry the axes are the conductivity's principal ones, which are found anew at each doping and temperature. It can conduct under 5% as well along the third as it does at best, so the coefficient there is of little use, and a few carriers of the other sign can set it.", "The remaining notes are on the crystal's structure and ground state.", "In r²SCAN+rVV10, a gap as narrow as this crystal's is often half the real one, or less."]}, "run_times": {"this_property": ["r²SCAN single point, 2 runs (10 atoms): 7 s (36 k-points) and 14 s (144 k-points) on 4 vCPUs (AMD EPYC).", "r²SCAN single point with band energies (10 atoms, 84 k-points, bands at 142 k-points): 9 s on 16 vCPUs (AMD EPYC).", "r²SCAN single point with band energies, 3 runs (10 atoms, 84 k-points): from 13 s (bands at 15 k-points) to 14 s (bands at 30 k-points) on 4 vCPUs (AMD EPYC), summing to 41 s.", "r²SCAN+SOC single point with band energies, 4 runs (10 atoms, 72 k-points): from 11 s (bands at 46 k-points) to 26 s (bands at 261 k-points) on 16 vCPUs (Intel Xeon), summing to 80 s.", "r²SCAN+SOC single point with band energies, 5 runs (10 atoms, 72 k-points): from 41 s (bands at 204 k-points) to 3.1 min (bands at 205 k-points) on 16 vCPUs (Intel Xeon), summing to 8.3 min.", "BoltzTraP2, band interpolation and Boltzmann transport, 3 runs (10 atoms, 10 bands): from 33 s to 61 s (both of those: 1,565 irreducible k-points) on 4 vCPUs (AMD EPYC), summing to 2.4 min.", "BoltzTraP2, band interpolation and search for valleys (10 atoms, 10 bands, 547 irreducible k-points): 17 s on 4 vCPUs (Intel Xeon).", "Together these used 2.9 vCPU-hours."]}}